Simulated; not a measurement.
{"formula": "Ag3CuS2", "space_group": "I4_1/a", "property": "orbital make-up of the electronic states", "method": {"name": "r²SCAN, with Löwdin's projections of the states", "program": "our DFT code", "known_error": "In our tests on 61 crystals, our DFT code and VASP agreed within 0.05 eV on a centre and 1 point on a share nine times in ten, but another choice of orbitals often changes a share by 10 to 60% of itself, and typically moves a centre by 0.1 eV, or by 0.3 for an early metal's d and 0.7 for a metal's p."}, "notes": ["Our DFT code projects the states on free atoms' orbitals, made orthogonal by Löwdin's method, and our own script averages over energy, so counts and shares are approximate.", "A shell's centre is the mean energy of the middle 80% of its filled states, over all its element's atoms, and its marks are the means around their 10% and 90% points. Its count includes its share of the bonds, so a formally empty shell has one too.", "Energies are from the valence-band top, and states are counted down to −12 eV, or −17 for S 3p. A shell may have gaps between its marks, so its centre is a mean and needn't be a level. Weight in a distant band can pull a mark far out, and the centre too.", "The shares of the highest filled and the lowest empty state are means over any states that are degenerate with them. Those within 0.3 eV can differ, since a flatter band nearby can outweigh that state.", "The remaining notes are on the crystal's structure and ground state.", "r²SCAN puts Cu's and Ag's filled d levels too high, so such a compound's gap is typically 0.6 to 1.1 eV too narrow, and can close."], "caution": "Some of these results are doubtful; see the notes after them.", "values": {"filled_shells": {"Ag 4d": {"electrons_per_atom": 9.8, "centre_eV": -3.58, "lower_mark_eV": -5.0, "upper_mark_eV": -2.1}, "Cu 3d": {"electrons_per_atom": 9.7, "centre_eV": -2.03, "lower_mark_eV": -3.7, "upper_mark_eV": -1.0}, "S 3p": {"electrons_per_atom": 4.9, "centre_eV": -3.19, "lower_mark_eV": -5.5, "upper_mark_eV": -0.5}}, "shares_within_0.3_eV_of_the_valence_band_top_percent": {"S 3p": 51, "Ag 4d": 23, "Cu 3d": 17, "the rest": 9}, "shares_within_0.3_eV_of_the_conduction_band_bottom_percent": {"S 3p": 16, "Cu 3d": 7, "Ag 4d": 6, "the rest": 71}, "shares_of_the_highest_filled_state_percent": {"S 3p": 57, "Ag 4d": 22, "Cu 3d": 17, "the rest": 4}, "shares_of_the_lowest_empty_state_percent": {"Cu 3d": 21, "S 3p": 15, "Ag 4d": 10, "the rest": 54}}, "structure": {"origin_choice": 2, "cell": {"a": 9.183, "c": 10.935}, "sites": [["Ag", "8c", 0, 0, 0], ["Ag", "16f", 0.1421, 0.0044, 0.5757], ["Cu", "8e", 0, 0.25, 0.4723], ["S", "16f", 0.0145, 0.4847, 0.7776]], "relaxed_in": "r²SCAN", "starting_structure": "a calculated one from the Materials Project"}, "ground_state": {"method": "r²SCAN", "program": "our DFT code", "energy_above_hull_meV_per_atom": 13, "magnetic_order": "none"}, "notes_on_the_results": {"notes": ["The rest of the states lies in shells that aren't named, such as most elements' outer s, or in no orbital, as between the atoms. At the conduction-band bottom it is so large that the named shells are a poor description. Most metals' empty p shells aren't projected on, so their neighbours' counts and shares take in part of that weight.", "The remaining notes are on the crystal's structure and ground state.", "The crystal's relaxation moved far from the starting structure."]}, "run_times": {"this_property": ["Our DFT code, r²SCAN single point with density of states (24 atoms, 4×4×4 k-mesh, 9×9×9 k-mesh for the density of states): 60 s on 16 vCPUs (AMD EPYC)."]}}